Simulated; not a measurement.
{"formula": "BiInO3", "space_group": "Pna2_1", "property": "surface energy and band edges", "of": {"face": "(1 1 0)", "termination": "half a plane of Bi, with half a plane of O at 0.24 Å, half a plane of Bi at 0.51 Å and 2 O at 1.61 Å beneath it as cut"}, "method": {"name": "r²SCAN on a slab, with HSE06 for the band edges that are marked so", "program": "dft", "known_error": "In our tests on ten faces, ionisation energies were on average 0.4 eV off in HSE06 and 0.8 in r²SCAN, and up to 1.1 and 1.7 too low (MgO), and seven faces' affinities 0.3 and 0.4 eV off on average, and up to 0.9 and 1.2; the surface energy is untested."}, "notes": ["The band edges are the crystal's own, and leave out the face's states in the gap.", "The cut isn't flat, but goes round some atoms.", "The slab is bare and stoichiometric. A learned potential (PET-OMat) chose its cut and starting positions, from which r²SCAN relaxed it, with its middle held. A reconstruction may have been missed.", "The remaining notes are on the crystal's structure and ground state.", "With spin–orbit coupling a gap in r²SCAN is usually too narrow, so it needn't be nearer the real one than the gap without."], "values": {"surface_energy_J_per_m2": 0.87, "ionisation_energy_eV": 5.65, "electron_affinity_eV": 2.18, "ionisation_energy_hse06_eV": 6.12, "electron_affinity_hse06_eV": 1.94, "gap_at_face_eV": 3.04, "empty_surface_states_below_conduction_bottom_eV": 0.43, "tensile_surface_stress_averaged_over_directions_N_per_m": 1.2, "outer_atoms_move_out_from_slab_middle_A": {"Bi": 0.13}}, "structure": {"cell": {"a": 5.964, "b": 5.624, "c": 8.437}, "sites": [["Bi", "4a", 0.062, 0.0049, 0], ["In", "4a", 0.0023, 0.5024, 0.2208], ["O", "4a", 0.0457, 0.6109, 0.4619], ["O", "4a", 0.1671, 0.163, 0.2253], ["O", "4a", 0.2046, 0.1971, 0.6427]], "relaxed_in": "r²SCAN", "starting_structure": "a calculated one from the Materials Project", "slab": {"atoms": 100, "thickness_A": 20.5, "surface_cell": {"a": 8.2, "b": 8.44, "gamma": 90.0}}}, "ground_state": {"method": "r²SCAN", "program": "dft", "energy_above_hull_meV_per_atom": 29, "magnetic_order": "none"}, "notes_on_the_results": {"notes": ["Relaxing forms new Bi–O bonds of 2.20 Å in place of severed ones.", "The cut breaks 11.6 Bi–O (2.30 to 2.53 Å) and 5.8 In–O (2.19 to 2.21 Å) bonds per nm², besides 5.8 Bi–O (2.85 Å) contacts, for the two new faces together.", "The values leave out spin–orbit coupling, which takes the crystal's gap from 3.47 to 3.06 eV, and can move both band edges.", "The remaining notes are on the crystal's structure and ground state.", "Without spin–orbit coupling, a wide gap in r²SCAN of an oxide of Bi is typically within about 10% of the measured edge of absorption."]}, "run_times": {"this_property": ["The learned potential PET-OMat, first guess at the structure, which DFT may not use (20 atoms): 8 s on 4 vCPUs (AMD EPYC).", "The learned potential PET-OMat, screening and relaxations of candidate slabs, 4 runs (at most 128 atoms): from 95 s (1 face) to 7.1 min (13 faces) on 16 vCPUs, summing to 13 min.", "r²SCAN single point, 10 runs: from 23 s (40 atoms, 12 k-points, cell with vacuum) to 6.4 min (60 atoms, 100 k-points, cell with vacuum) on 16 vCPUs (AMD EPYC), summing to 14 min.", "r²SCAN single point, 6 runs: from 13 s (20 atoms, 48 k-points) to 1.9 min (40 atoms, 6 k-points, cell with vacuum) on 4 vCPUs, summing to 5.2 min.", "r²SCAN relaxation in a fixed cell, 6 runs (cell with vacuum): from 80 s (40 atoms, 6 k-points, 8 steps) to 24 min (100 atoms, 4 k-points, 8 steps) on 16 vCPUs, summing to 39 min.", "r²SCAN single point with band energies, 3 runs (cell with vacuum): from 4.3 min (60 atoms, 12 k-points, bands at 29 k-points) to 11 min (100 atoms, 9 k-points, bands at 16 k-points) on 16 vCPUs (AMD EPYC), summing to 21 min.", "r²SCAN single point with band energies (20 atoms, 24 k-points, bands at 1 k-point): 11 s on 4 vCPUs (AMD EPYC).", "HSE06 single point with band energies (20 atoms, 24 k-points, bands at 7 k-points): 2.0 min on 16 vCPUs (AMD EPYC).", "HSE06 single point, 3 runs (cell with vacuum): from 8.5 min (40 atoms, 6 k-points) to 46 min (60 atoms, 4 k-points) on 16 vCPUs (AMD EPYC), summing to 67 min.", "Together these used 42 vCPU-hours.", "These runs were for 4 cuts of its faces together."]}}